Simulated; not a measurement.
{"formula": "LaTeO4F", "space_group": "C2/m", "property": "electric field gradients and quadrupole couplings", "method": {"name": "r²SCAN", "program": "dft", "known_error": "In our tests on 74 crystals, 83 quadrupole couplings of various elements lay typically 10% from the measured ones, and within 25% four times in five, though small ones can be far off."}, "notes": ["The gradients are for atoms at rest. Vzz is the tensor's principal value of largest size. A coupling is the size of eQVzz/h, for the isotope's tabulated quadrupole moment Q (Stone, IAEA, INDC(NDS)-0833, 2021). A site's number counts its element's sites in the structure's order.", "Spin–orbit coupling is left out, which can move the gradients at and beside Te. In our tests it moved some heavy elements' by next to nothing, and Bi's in Bi₂Se₃ by over half.", "The remaining notes are on the crystal's structure and ground state.", "The gap in r²SCAN is typically 20 to 30% too narrow, by our tests."], "values": {"sites": {"La": {"Vzz_1e21_V_per_m2": -8.58, "asymmetry": 0.07, "Vzz_axis": "towards a neighbouring O", "isotope": "139La", "quadrupole_coupling_size_MHz": 42.7, "highest_NQR_line_MHz": 9.16}, "Te": {"Vzz_1e21_V_per_m2": 7.18, "asymmetry": 0.65}, "O1": {"Vzz_1e21_V_per_m2": 16.3, "asymmetry": 0.14, "isotope": "17O", "quadrupole_coupling_size_MHz": 10.1, "highest_NQR_line_MHz": 3.01}, "O2": {"Vzz_1e21_V_per_m2": 15.7, "asymmetry": 0.09, "isotope": "17O", "quadrupole_coupling_size_MHz": 9.69, "highest_NQR_line_MHz": 2.9}, "O3": {"Vzz_1e21_V_per_m2": 14.0, "asymmetry": 0.16, "isotope": "17O", "quadrupole_coupling_size_MHz": 8.69, "highest_NQR_line_MHz": 2.59}, "F": {"Vzz_1e21_V_per_m2": 2.03, "asymmetry": 0.55}}}, "structure": {"cell": {"a": 9.776, "b": 7.667, "c": 7.226, "beta": 105.98}, "sites": [["La", "4i", 0.2051, 0, 0.1199], ["Te", "4i", 0.3488, 0, 0.7151], ["O", "4i", 0.2364, 0, 0.4717], ["O", "4i", 0.4635, 0, 0.2659], ["O", "8j", 0.1945, 0.3205, 0.1439], ["F", "4i", 0.0234, 0, 0.8318]], "relaxed_in": "r²SCAN", "starting_structure": "a calculated one from the Alexandria database"}, "ground_state": {"method": "r²SCAN", "program": "dft", "energy_above_hull_meV_per_atom": 114, "magnetic_order": "none"}, "run_times": {"this_property": ["r²SCAN single point with electric field gradients (14 atoms, 144 k-points): 22 s on 4 vCPUs (AMD EPYC)."]}}